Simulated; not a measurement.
{"formula": "TiIrSi", "space_group": "P-62m", "property": "Bader charges", "method": {"name": "r²SCAN, with Bader's analysis of the density", "program": "our DFT code", "known_error": "In our tests on over 100 crystals, our DFT code's and VASP's mean charges of an element differed by 0.01 e in the median, and by about 0.3 e at most, in perchlorates, where our DFT code's match a calculation with all the electrons."}, "notes": ["Sites are numbered by element in the order of the structure's list, and are given only where an element's atoms differ by 0.05 e or more.", "A Bader charge is not an oxidation state: in a salt it's usually smaller, and in an alloy it also counts how the atoms share the space.", "Our own script averages the atoms' charges, and gives any maximum of the density on a bond between two like atoms of a non-metal or metalloid to those atoms.", "Electrons between the atoms, as in an electride, count as an atom's unless the density has a maximum there.", "The values leave out spin–orbit coupling."], "caution": "The crystal's structure or ground state is in some doubt; see the notes after the results.", "values": {"mean_charges_e": {"Ti": 1.5, "Ir": -1.81, "Si": 0.31}, "charges_of_unlike_sites_e": {"Si1": 0.6, "Si2": 0.17}, "mean_basin_volumes_Å3": {"Ti": 9.8, "Ir": 21.2, "Si": 12.3}}, "structure": {"cell": {"a": 6.275, "c": 3.808}, "sites": [["Ti", "3f", 0.4262, 0, 0], ["Ir", "3g", 0.7474, 0, 0.5], ["Si", "1a", 0, 0, 0], ["Si", "2d", "1/3", "2/3", 0.5]], "relaxed_in": "r²SCAN", "starting_structure": "a calculated one from the Alexandria database"}, "ground_state": {"method": "r²SCAN", "program": "our DFT code", "energy_above_hull_meV_per_atom": 28, "magnetic_order": "none"}, "notes_on_the_results": {"notes": ["The remaining notes are on the crystal's structure and ground state.", "The crystal lies 28 meV per atom above another structure of this formula, one from the Materials Project in space group Pnma."]}, "run_times": {"this_property": ["Our DFT code, r²SCAN single point with Bader charges (9 atoms, 832 k-points): 34 s on 4 vCPUs (AMD EPYC)."]}}